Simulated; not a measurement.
{"series": "Ions by the loss of O from NbO(NH2)ₙ, in the gas", "what_changes": "the number of NH2 ligands, n", "about": "These values are gathered from the members' own records, and the series may have further members that aren't given here. A pair of members is compared in the methods that have both. The methods disagree on it if two put it in opposite orders, each by more than any stated margin, and it's otherwise too close to tell if one is within that margin. Signs are counted likewise. A percentage is null where the mean size is within the margin. Agreement between methods doesn't show that they're right.", "quantities": [{"quantity": "the threshold at 0 K of dissociative attachment, with the electron on what is lost, in eV", "methods_and_checks": ["A threshold is the least energy that an electron has to bring for the parts at rest, with no barrier or resonance calculated, and a negative one means that the step gives out energy. Single points in PySCF, in a triple-zeta basis with diffuse functions (quadruple zeta for CCSD(T)), on ωB97X-D3(BJ) structures, with a shared spin–orbit shift and, unless the value is vertical, zero-point energy. A member may never have been made. Each ion has the lowest form that any start reached. Other isomers weren't searched for, and may lie lower. Thresholds of attachment aren't checked against measurements."], "members": [{"member": "e⁻ + NbO → Nb + O⁻", "note": "ωB97M-V is 0.45 eV from CCSD(T) for this value, so the main value is unsure.", "ωB97M-V": 5.91, "PBE0-D3(BJ)": 5.96, "r²SCAN-D4": 6.04, "B2GP-PLYP-D3(BJ)": 6.42, "CCSD(T)": 6.36}, {"member": "e⁻ + NbO(NH2) → Nb(NH2) + O⁻", "ωB97M-V": 5.74, "PBE0-D3(BJ)": 5.67, "r²SCAN-D4": 5.83, "B2GP-PLYP-D3(BJ)": 6.15, "CCSD(T)": 6.07}, {"member": "e⁻ + NbO(NH2)2 → Nb(NH2)2 + O⁻", "ωB97M-V": 6.26, "PBE0-D3(BJ)": 6.23, "r²SCAN-D4": 6.42, "B2GP-PLYP-D3(BJ)": 6.64, "CCSD(T)": 6.59}, {"member": "e⁻ + NbO(NH2)3 → Nb(NH2)3 + O⁻", "note": "NbO(NH2)3 keeps 1 imaginary mode, of up to 79i cm⁻¹, which pushing the atoms that way didn't remove.", "ωB97M-V": 6.35, "PBE0-D3(BJ)": 6.35, "r²SCAN-D4": 6.55, "B2GP-PLYP-D3(BJ)": 6.76, "CCSD(T)": 6.68}], "agreement": {"margin": 0.05, "all methods": {"on_each_member's_sign": {"agree": 4, "disagree": 0}, "on_each_pair's_order": {"agree": 6, "disagree": 0}}, "PBE0-D3(BJ) against ωB97M-V": {"on_each_member's_sign": {"agree": 4, "disagree": 0}, "on_each_pair's_order": {"agree": 6, "disagree": 0}, "mean_difference": -0.0125, "mean_absolute_difference_as_percent_of_the_mean_size": 0.6, "mean_absolute_difference_in_changes_between_members_as_percent_of_their_mean_size": 17.9}, "r²SCAN-D4 against ωB97M-V": {"on_each_member's_sign": {"agree": 4, "disagree": 0}, "on_each_pair's_order": {"agree": 6, "disagree": 0}, "mean_difference": 0.145, "mean_absolute_difference_as_percent_of_the_mean_size": 2.4, "mean_absolute_difference_in_changes_between_members_as_percent_of_their_mean_size": 16.5}, "B2GP-PLYP-D3(BJ) against ωB97M-V": {"on_each_member's_sign": {"agree": 4, "disagree": 0}, "on_each_pair's_order": {"agree": 6, "disagree": 0}, "mean_difference": 0.427, "mean_absolute_difference_as_percent_of_the_mean_size": 7.0, "mean_absolute_difference_in_changes_between_members_as_percent_of_their_mean_size": 17.9}, "CCSD(T) against ωB97M-V": {"on_each_member's_sign": {"agree": 4, "disagree": 0}, "on_each_pair's_order": {"agree": 6, "disagree": 0}, "mean_difference": 0.36, "mean_absolute_difference_as_percent_of_the_mean_size": 5.9, "mean_absolute_difference_in_changes_between_members_as_percent_of_their_mean_size": 16.5}}}, {"quantity": "the threshold at 0 K of dissociative ionisation, in eV", "methods_and_checks": ["A threshold is the least energy that an electron has to bring for the parts at rest, with no barrier or resonance calculated, and a negative one means that the step gives out energy. Single points in PySCF, in a triple-zeta basis with diffuse functions (quadruple zeta for CCSD(T)), on ωB97X-D3(BJ) structures, with a shared spin–orbit shift and, unless the value is vertical, zero-point energy. A member may never have been made. Each ion has the lowest form that any start reached. Other isomers weren't searched for, and may lie lower. The check that follows covers only the members that are marked as within it. On 16 measured thresholds of dissociative ionisation (of halomethanes, three hydrides and three carbonyls), ωB97M-V is off by a mean of 0.25 eV (2.1%), which passes the limit of 3% that was set beforehand, as do its trends."], "members": [{"member": "e⁻ + NbO → Nb⁺ + O + 2 e⁻", "note": "ωB97M-V is 0.55 eV from CCSD(T) for this value, so the main value is unsure. CCSD(T) is unsure, since its triples move it by 0.77 eV for this value. Its own record has more doubts.", "ωB97M-V": 13.96, "PBE0-D3(BJ)": 14.2, "r²SCAN-D4": 14.6, "B2GP-PLYP-D3(BJ)": 14.46, "CCSD(T)": 14.51}, {"member": "e⁻ + NbO(NH2) → Nb(NH2)⁺ + O + 2 e⁻", "note": "ωB97M-V is 0.43 eV from CCSD(T) for this value, so the main value is unsure. CCSD(T) is unsure, since its triples move it by 0.67 eV for this value.", "ωB97M-V": 13.65, "PBE0-D3(BJ)": 13.68, "r²SCAN-D4": 14.07, "B2GP-PLYP-D3(BJ)": 14.04, "CCSD(T)": 14.08}, {"member": "e⁻ + NbO(NH2)2 → Nb(NH2)2⁺ + O + 2 e⁻", "ωB97M-V": 14.06, "PBE0-D3(BJ)": 13.92, "r²SCAN-D4": 14.18, "B2GP-PLYP-D3(BJ)": 14.3, "CCSD(T)": 14.35}, {"member": "e⁻ + NbO(NH2)3 → Nb(NH2)3⁺ + O + 2 e⁻", "note": "NbO(NH2)3 keeps 1 imaginary mode, of up to 79i cm⁻¹, which pushing the atoms that way didn't remove.", "ωB97M-V": 13.6, "PBE0-D3(BJ)": 13.45, "r²SCAN-D4": 13.67, "B2GP-PLYP-D3(BJ)": 13.82, "CCSD(T)": 13.82}], "agreement": {"margin": 0.05, "all methods": {"on_each_member's_sign": {"agree": 4, "disagree": 0}, "on_each_pair's_order": {"agree": 4, "disagree": 1, "too_close_to_tell": 1}}, "PBE0-D3(BJ) against ωB97M-V": {"on_each_member's_sign": {"agree": 4, "disagree": 0}, "on_each_pair's_order": {"agree": 4, "disagree": 1, "too_close_to_tell": 1}, "mean_difference": -0.005, "mean_absolute_difference_as_percent_of_the_mean_size": 1.0, "mean_absolute_difference_in_changes_between_members_as_percent_of_their_mean_size": 79.3}, "r²SCAN-D4 against ωB97M-V": {"on_each_member's_sign": {"agree": 4, "disagree": 0}, "on_each_pair's_order": {"agree": 4, "disagree": 1, "too_close_to_tell": 1}, "mean_difference": 0.312, "mean_absolute_difference_as_percent_of_the_mean_size": 2.3, "mean_absolute_difference_in_changes_between_members_as_percent_of_their_mean_size": 118.9}, "B2GP-PLYP-D3(BJ) against ωB97M-V": {"on_each_member's_sign": {"agree": 4, "disagree": 0}, "on_each_pair's_order": {"agree": 4, "disagree": 1, "too_close_to_tell": 1}, "mean_difference": 0.337, "mean_absolute_difference_as_percent_of_the_mean_size": 2.4, "mean_absolute_difference_in_changes_between_members_as_percent_of_their_mean_size": 58.6}, "CCSD(T) against ωB97M-V": {"on_each_member's_sign": {"agree": 4, "disagree": 0}, "on_each_pair's_order": {"agree": 4, "disagree": 1, "too_close_to_tell": 1}, "mean_difference": 0.372, "mean_absolute_difference_as_percent_of_the_mean_size": 2.7, "mean_absolute_difference_in_changes_between_members_as_percent_of_their_mean_size": 66.9}}}, {"quantity": "the threshold at 0 K of dissociative attachment, with the electron on what remains, in eV", "methods_and_checks": ["A threshold is the least energy that an electron has to bring for the parts at rest, with no barrier or resonance calculated, and a negative one means that the step gives out energy. Single points in PySCF, in a triple-zeta basis with diffuse functions (quadruple zeta for CCSD(T)), on ωB97X-D3(BJ) structures, with a shared spin–orbit shift and, unless the value is vertical, zero-point energy. A member may never have been made. Each ion has the lowest form that any start reached. Other isomers weren't searched for, and may lie lower. Thresholds of attachment aren't checked against measurements."], "members": [{"member": "e⁻ + NbO → Nb⁻ + O", "note": "One determinant may give only part of the spin–orbit lowering of the free Nb⁻, so thresholds that produce it may be too high.", "ωB97M-V": 6.67, "PBE0-D3(BJ)": 6.84, "r²SCAN-D4": 7.06, "B2GP-PLYP-D3(BJ)": 7.12, "CCSD(T)": 6.9}, {"member": "e⁻ + NbO(NH2) → Nb(NH2)⁻ + O", "note": "In the reference determinant of B2GP-PLYP-D3(BJ), Nb(NH2)⁻ is a mixture of spins (⟨S²⟩ is 4.11, against 3.75 for a pure quartet), which makes B2GP-PLYP-D3(BJ) less sure.", "ωB97M-V": 6.63, "PBE0-D3(BJ)": 6.65, "r²SCAN-D4": 6.96, "B2GP-PLYP-D3(BJ)": 7.02, "CCSD(T)": 6.73}, {"member": "e⁻ + NbO(NH2)2 → Nb(NH2)2⁻ + O", "note": "In the reference determinant of CCSD(T), Nb(NH2)2⁻ is a mixture of spins (⟨S²⟩ is 2.28, against 2.00 for a pure triplet), which makes CCSD(T) and B2GP-PLYP-D3(BJ) less sure.", "ωB97M-V": 7.27, "PBE0-D3(BJ)": 7.32, "r²SCAN-D4": 7.68, "B2GP-PLYP-D3(BJ)": 7.68, "CCSD(T)": 7.45}, {"member": "e⁻ + NbO(NH2)3 → Nb(NH2)3⁻ + O", "note": "CCSD(T) is unsure, since its triples move it by 0.65 eV for this value. NbO(NH2)3 keeps 1 imaginary mode, of up to 79i cm⁻¹, which pushing the atoms that way didn't remove. Its own record has more doubts.", "ωB97M-V": 7.68, "PBE0-D3(BJ)": 7.55, "r²SCAN-D4": 7.91, "B2GP-PLYP-D3(BJ)": 8.0, "CCSD(T)": 7.85}], "agreement": {"margin": 0.05, "all methods": {"on_each_member's_sign": {"agree": 4, "disagree": 0}, "on_each_pair's_order": {"agree": 5, "disagree": 0, "too_close_to_tell": 1}}, "PBE0-D3(BJ) against ωB97M-V": {"on_each_member's_sign": {"agree": 4, "disagree": 0}, "on_each_pair's_order": {"agree": 5, "disagree": 0, "too_close_to_tell": 1}, "mean_difference": 0.0275, "mean_absolute_difference_as_percent_of_the_mean_size": 1.3, "mean_absolute_difference_in_changes_between_members_as_percent_of_their_mean_size": 24.8}, "r²SCAN-D4 against ωB97M-V": {"on_each_member's_sign": {"agree": 4, "disagree": 0}, "on_each_pair's_order": {"agree": 5, "disagree": 0, "too_close_to_tell": 1}, "mean_difference": 0.34, "mean_absolute_difference_as_percent_of_the_mean_size": 4.8, "mean_absolute_difference_in_changes_between_members_as_percent_of_their_mean_size": 16.0}, "B2GP-PLYP-D3(BJ) against ωB97M-V": {"on_each_member's_sign": {"agree": 4, "disagree": 0}, "on_each_pair's_order": {"agree": 5, "disagree": 0, "too_close_to_tell": 1}, "mean_difference": 0.393, "mean_absolute_difference_as_percent_of_the_mean_size": 5.6, "mean_absolute_difference_in_changes_between_members_as_percent_of_their_mean_size": 10.9}, "CCSD(T) against ωB97M-V": {"on_each_member's_sign": {"agree": 4, "disagree": 0}, "on_each_pair's_order": {"agree": 5, "disagree": 0, "too_close_to_tell": 1}, "mean_difference": 0.17, "mean_absolute_difference_as_percent_of_the_mean_size": 2.4, "mean_absolute_difference_in_changes_between_members_as_percent_of_their_mean_size": 10.7}}}]}